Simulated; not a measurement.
{"what": "Modifying a surface, as before an etch: O replaced by 2 Cl, on bare α-MoO₃(010)", "coverage": "4 exchanges in the cell, which is 3.1 per nm², or 4/9 for each (1×1) cell of the unreconstructed face", "series": "The coverage changes, through 1, 2, 4, 7 and 9 in the cell.", "method": "Plane-wave PAW DFT in our DFT code, with a smooth cutoff centred on 570 eV, a Γ-centred 2×2 mesh, a dipole correction, and Gaussian smearing of 0.02 eV, extrapolated to zero. Slabs and gases were relaxed in r²SCAN+rVV10. RPBE, rev-vdW-DF2 and HSE06 are single points on the r²SCAN+rVV10 structures and lattice, and of those only rev-vdW-DF2 has dispersion. The cell keeps the untreated lattice, so a modified layer can be strained. Energies have no zero-point, thermal or spin–orbit terms, and none is a barrier. Each slab's energy had a search for lower electronic states, spin-polarised ones included (a lighter one in HSE06). Each gas is the lowest of a few shapes, in each functional's own lowest spin, which needn't be the measured ground state.", "starting_surface": "Mo₁₈O₅₄, over 129.2 Å². The slab was cut from the bulk crystal, with one double layer of octahedra, of which the lower Mo and two in three of their O are held. The face's indices are those of the setting Pbnm. The slab is one sheet, which is too thin for a step that removes Mo.", "search": "Basin hopping with short anneals, on the learned potentials PET-MAD-XS and PET-MAD-S (1.6), which have no spin, tried 7,377 structures, with the added atoms on the surface, in its bonds and beneath it. From the lowest, 400 more were tried on another learned potential. In at least one round the lowest there didn't count, as part of its layer had come off or stood too high. The lowest structures at a neighbouring coverage (after a further search) and with other added elements were also tried here, first on a learned potential. The structure shown was missed by this coverage's own search, and made from the lowest with another element in the added one's place. The surface's own atoms could move, but none was added or lost beyond the exchange, which fixes only the net composition. A structure didn't count if a molecule had come off, if two like added atoms had bonded, if one lay among the held atoms, or if it stood over 6 Å above the starting top. DFT calculated 21 of them and relaxed 19, with PET-MAD-S choosing the optimiser's steps. The lowest in this cell needn't be the real surface's form, nor one that it can reach.", "known_errors": "This surface's values haven't been checked against measurements. On elemental metals, r²SCAN+rVV10 overbound 14 measured adatoms by a mean 12% of their bonds (0.41 eV), and RPBE erred by 5%. Against nine measured enthalpies of reactions among main-group gases, the bare electronic energies were off by a mean 2% (0.16 eV) in r²SCAN+rVV10, 8% in RPBE, 5% in rev-vdW-DF2 and 2% in HSE06. Against four of tungsten's fluorides, which also lack spin–orbit coupling, r²SCAN+rVV10 overbound by a mean 7% (0.9 eV). Removal energies haven't been checked against measurements, and aren't etch rates. They can jump by several eV between coverages, with how well the hole heals. Of about 1,600 whose remaining atoms another calculation also reached, a fifth were over 10% lower with the rest in its lowest known form. RPBE's removal energies can be far below the others'. In one test each on Si, TiN and HfO₂, relaxing the slabs in RPBE at its own volume raised them by 1, 5 and 19% (up to 0.65 eV), which closed under a fifth of that difference. A second search, twice as hard and from another seed, ended over 0.05 eV a cell above or below the first in 3 of 78 plain overlayers, and in 33 of 76 rebuilt layers. Those 33 differed by a median 3% of the mean reaction energy (0.04 eV), and four by over 10%. On the same structures and one k-point, VASP differed from our DFT code by a mean 0.7% in both 173 reaction energies (0.01 eV) and 100 removal energies (0.03 eV). Lower structures can still have been missed. A rebuilt layer's shift of levels depends on the structure that its search ended in, which all the methods share. In 76 such layers a second search moved it by a mean 22% (0.24 eV) in r²SCAN+rVV10, and by up to 2 eV, with a change of sign. It moved 78 plain overlayers' shifts by a mean 4%, and seven of those by 0.05 to 0.5 eV.", "lowest_structure_in_r²SCAN+rVV10": "Back bonds broken in the cell, besides those of the atoms that were exchanged: 5. Added atoms that lie beneath a neighbour: 0. Atoms other than H, N, O, S and halogens that lie over 1.2 Å from the starting places that they best match: 2 Mo (up to 7.1 Å; 2 lifted by over 1.5 Å, and at most 4.1). New bonds among the surface's own atoms: 1 Mo–O.", "reaction_energies_eV (negative is downhill)": [{"reaction": "O(surface) + 2 HCl(g) → 2 Cl(surface) + H₂O(g)", "mean_from_the_starting_surface": {"r²SCAN+rVV10": -0.02, "RPBE": 0.03, "rev-vdW-DF2": -0.03, "HSE06": 0.03}, "methods_on_its_sign": "too near zero to tell", "mean_from_2_to_4_in_the_cell": {"r²SCAN+rVV10": -0.32, "RPBE": -0.81, "rev-vdW-DF2": -0.39, "HSE06": -0.6}}, {"reaction": "O(surface) + Cl₂(g) → 2 Cl(surface) + 1/2 O₂(g)", "mean_from_the_starting_surface": {"r²SCAN+rVV10": 0.54, "RPBE": 0.58, "rev-vdW-DF2": 0.67, "HSE06": 0.68}, "methods_on_its_sign": "they agree"}], "the_modified_layer": {"about": "All in r²SCAN+rVV10, as means over each group. For the surface's own atoms, two numbers are the values before and after the modification. Bonds are judged by distance. A back bond joins two of the starting surface's atoms, other than H and terminal groups, and counts as broken once it's 25% longer or another atom has gone into it. ICOHP (more negative for a stronger covalent bond, and not a bond energy) and the bond order ICOBI come from our DFT code's own, still provisional projection, and compare only between bonds of the same elements. Bader's charges are left out where their basins are in doubt. Löwdin's depend on the projection, and show only trends.", "added_atoms": [{"atoms": "7 Cl, bonded to 1 Mo", "height_over_those_Å": 0.84, "Bader_charge_e": -0.43, "Löwdin_charge_e": -0.2, "Cl–Mo": {"length_Å": 2.275, "range_Å": [2.25, 2.34], "ICOHP_eV": -4.79, "ICOBI": 0.9}}, {"atoms": "1 Cl, bonded to 2 Mo", "height_over_those_Å": -0.13, "Bader_charge_e": -0.55, "Löwdin_charge_e": -0.35, "Cl–Mo": {"length_Å": 2.634, "range_Å": [2.44, 2.82], "ICOHP_eV": -2.1, "ICOBI": 0.36}}], "lowest_and_highest_added_atom_over_the_starting_top_Å": [-1.71, 4.23], "mean_distance_to_the_nearest_like_added_atom_Å": {"Cl": 3.43}, "the_surface's_atoms": [{"atoms": "3 Mo, bonded to 1 Cl of the added atoms", "rise_Å": -0.07, "Bader_charge_e": [2.8, 2.73], "change_of_Löwdin_charge_e": -0.09, "back_bonds_an_atom": {"before": 4.0, "kept": 3.7, "lost_in_the_exchange": 0.3, "new": {"O": 1.0}}, "kept_back_bonds": {"to": "O", "length_Å": [1.953, 1.908], "ICOHP_eV": [-5.62, -6.6], "ICOBI": [0.781, 0.974]}}, {"atoms": "2 lifted Mo, bonded to 3 Cl of the added atoms", "rise_Å": 3.87, "Bader_charge_e": [2.8, 2.57], "change_of_Löwdin_charge_e": -0.23, "back_bonds_an_atom": {"before": 4.0, "kept": 0.5, "broken": 2.5, "lost_in_the_exchange": 1.0, "new": {"O": 0.5}}, "kept_back_bonds": {"to": "O", "length_Å": [2.18, 1.895], "ICOHP_eV": [-2.73, -5.76], "ICOBI": [0.293, 0.857]}}], "broken_back_bonds_in_the_cell": 5}, "levels_eV": {"about": "The edges are the highest filled and lowest empty levels on the mesh, from the vacuum over the top face. The whole slab's are often states of its untreated back, so the upper half's take only levels with a third or more of their weight above about the starting slab's middle, and can jump by 1 eV or more as a level crosses that share. They are a thin slab's, which may be surface states, and aren't the bulk's ionisation energy or electron affinity.", "edges": {"r²SCAN+rVV10": {"before": {"whole_slab": [-8.9, -6.58], "upper_half": [-8.9, -6.58]}, "after": {"whole_slab": [-8.21, -6.11], "upper_half": [-8.29, -6.11]}}, "HSE06": {"before": {"whole_slab": [-9.62, -6.35], "upper_half": [-9.62, -6.35]}, "after": {"whole_slab": [-8.88, -5.87], "upper_half": [-8.88, -5.87]}}}, "rise_of_the_vacuum_level_over_the_held_atoms'_potential": {"r²SCAN+rVV10": -0.71, "RPBE": -0.67, "rev-vdW-DF2": -0.73, "HSE06": -0.7}}, "other_structures": {"others_that_r²SCAN+rVV10_relaxed_to_within_0.01_to_0.2_eV_a_cell": 2, "some_with_other_sites_or_bonds (which needn't be the next lowest)": [{"r²SCAN+rVV10_energy_above_this_one_eV_a_cell": 0.17, "added_atoms": "6 Cl bonded to 1 Mo; 2 Cl bonded to 1 Mo, with at least one of those over 0.6 Å above it. Broken bonds of the surface's own: 6. New ones: 1."}, {"r²SCAN+rVV10_energy_above_this_one_eV_a_cell": 2.69, "added_atoms": "7 Cl bonded to 1 Mo; 1 Cl bonded to 2 Mo. Broken bonds of the surface's own: 0."}]}, "structure": {"about": "Relaxed in r²SCAN+rVV10, in Cartesian Å, and without its 9 deepest atoms.", "cell": [[11.036, 0.0, 0.0], [0.0, 11.71, 0.0], [0.0, 0.0, 26.0]], "added": ["Cl 4.86 4.35 12.46", "Cl 10.89 2.63 10.52", "Cl 2.99 2.33 10.30", "Cl 0.12 5.96 10.29", "Cl 6.44 2.77 10.08", "Cl 4.62 11.56 8.64", "Cl 0.94 11.54 8.63", "Cl 9.83 3.82 6.51"], "others": ["O 1.65 4.29 12.33", "Mo 1.48 4.21 10.68", "Mo 4.87 4.43 10.18", "O 3.09 5.09 10.18", "O 5.77 5.80 9.94", "O 1.34 4.06 8.32", "O 4.61 4.02 8.24", "O 4.59 7.95 8.20", "O 0.93 8.03 8.19", "O 8.28 7.11 7.93", "O 8.30 9.65 7.08", "Mo 1.10 4.20 6.64", "Mo 8.28 8.06 6.54", "Mo 4.60 8.09 6.53", "Mo 0.92 8.12 6.52", "O 1.04 2.01 6.50", "Mo 4.74 4.20 6.47", "O 4.52 2.00 6.46", "Mo 0.88 0.28 6.43", "Mo 4.65 0.27 6.43", "O 0.97 5.91 6.41", "O 4.60 5.93 6.33", "O 4.57 9.81 6.29", "O 0.93 9.83 6.24", "O 6.37 3.90 6.01", "O 2.75 7.79 6.00", "O 10.14 7.77 5.98", "O 6.43 7.80 5.98", "O 10.27 0.09 5.97", "O 2.80 3.90 5.96", "O 6.29 0.04 5.95", "O 2.76 11.68 5.95", "O 0.91 3.89 4.30", "O 8.27 7.79 4.29", "O 4.57 3.91 4.25", "O 0.95 0.04 4.24", "O 4.56 0.03 4.23", "O 4.60 7.79 4.18", "O 0.91 7.79 4.18", "O 8.27 11.66 4.03", "O 8.27 3.88 4.01", "O 2.75 1.87 3.88", "O 2.75 5.77 3.88", "O 2.75 9.67 3.88", "O 6.43 1.87 3.88", "O 6.43 5.77 3.88", "O 6.43 9.67 3.88", "O 10.11 1.87 3.88", "O 10.11 5.77 3.88", "O 10.11 9.67 3.88", "Mo 2.75 3.60 3.66", "Mo 2.75 7.51 3.66", "Mo 2.75 11.41 3.66", "Mo 6.43 3.60 3.66", "Mo 6.43 7.51 3.66", "Mo 6.43 11.41 3.66", "Mo 10.11 3.60 3.66", "Mo 10.11 7.51 3.66", "Mo 10.11 11.41 3.66"]}, "run_times": ["r²SCAN+rVV10 relaxation of the starting surface in our DFT code, with other functionals' single points (72 atoms): 564 s on 16 vCPUs (AMD EPYC).", "r²SCAN+rVV10 relaxations of a gas in our DFT code, with other functionals' single points, 4 runs (2 to 3 atoms): 93 to 800 s each on 8 vCPUs (AMD EPYC).", "r²SCAN+rVV10 relaxations with the treatment undone, in our DFT code (72 atoms): 215 s on 16 vCPUs (Intel Xeon Platinum 8259CL).", "HSE06 single points in our DFT code, from r²SCAN+rVV10's states (72 atoms): 723 s on 32 vCPUs (AMD EPYC 9755).", "basin hopping on the learned potentials PET-MAD-XS and PET-MAD-S (1.6), 3 runs (76 atoms): 1,146 to 2,507 s each on 16 vCPUs (AMD EPYC, Intel Xeon).", "random changes to structures, with no calculation, 2 runs: 5 to 8 s each on 4 vCPUs (Intel Xeon).", "relaxations with a learned potential, and not DFT, 5 runs (76 atoms): 3 to 30 s each on one shared H100.", "r²SCAN+rVV10 relaxations of a coverage's candidates in our DFT code, with other functionals' single points, 2 runs (76 atoms): 927 to 8,133 s each on 16 vCPUs (Intel Xeon, Intel Xeon 6975P-C).", "HSE06 single points in our DFT code, from r²SCAN+rVV10's states (76 atoms): 37 s on one H100."]}